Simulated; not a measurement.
{"formula": "Zn3P2", "space_group": "P4_2/nmc", "property": "elastic stiffness", "method": {"name": "r²SCAN, from the stresses under strains of about 1% with the atoms relaxed, at 0 K", "program": "our DFT code", "known_error": "In our tests of r²SCAN on semiconductors and insulators without moments, the bulk modulus was typically 6% from the measured one (167 crystals), and the shear modulus 4%, mostly too high (57)."}, "notes": ["The constants are the independent ones, in Voigt's notation, with x along a and y in the plane of a and b.", "The first three moduli are a polycrystal's, as Hill's means of Reuss's and Voigt's bounds, and they give the sound speeds and the Debye temperature. The hydrostatic bulk modulus is a single crystal's, in the limit of zero pressure. The minimum conductivity is Cahill's estimate of what vibrations alone would carry in the same solid fully disordered, at high temperature, and isn't the crystal's.", "An elastically stable crystal can still have unstable vibrations."], "caution": "The crystal's structure or ground state is in some doubt; see the notes after the results.", "structure": {"origin_choice": 2, "cell": {"a": 8.03, "c": 11.336}, "sites": [["Zn", "8g", 0.25, 0.0332, 0.1352], ["Zn", "8g", 0.25, 0.5028, 0.3973], ["Zn", "8g", 0.25, 0.5335, 0.8568], ["P", "4c", 0.75, 0.25, 0.003], ["P", "4d", 0.25, 0.25, 0.4958], ["P", "8f", 0.0038, 0.9962, 0.25]], "relaxed_in": "r²SCAN", "starting_structure": "a measured one from the Crystallography Open Database"}, "values": {"bulk_modulus_GPa": 73.6, "shear_modulus_GPa": 39.4, "young_modulus_GPa": 100, "poisson_ratio": 0.27, "elastically_stable": true, "elastic_constants_GPa": {"C11": 138, "C12": 31.6, "C13": 52.9, "C33": 112, "C44": 44.3, "C66": 30.0}, "density_g_per_cm3": 4.69, "hydrostatic_bulk_modulus_GPa": 73.6, "bulk_modulus_bounds_GPa": [73.6, 73.6], "shear_modulus_bounds_GPa": [38.4, 40.4], "universal_anisotropy_index": 0.26, "bulk_over_shear_modulus": 1.87, "young_moduli_along_x_y_z_GPa": [113, 113, 79.1], "linear_compressibilities_along_x_y_z_per_TPa": [4.42, 4.42, 4.75], "longitudinal_sound_speed_km_per_s": 5.19, "transverse_sound_speed_km_per_s": 2.9, "mean_sound_speed_km_per_s": 3.23, "debye_temperature_K": 365, "minimum_lattice_thermal_conductivity_W_per_m_K": 0.88}, "measured": ["Measured: Debye temperature 369 K (tetragonal, 160 K).", "Measured: Debye temperature 320 K (tetragonal).", "Measured: Young's modulus 98 GPa (polycrystal, ultrasonic wave velocities).", "Measured: Young's modulus 76.4 GPa (polycrystal, ultrasonic wave velocities).", "Measured: density 4.55 g/cm³ (tetragonal, 286 K).", "Measured: density 4.55 g/cm³ (288 to 298 K).", "Measured: longitudinal speed of sound 5181 m/s (polycrystal, ultrasonic).", "Measured: longitudinal speed of sound 5290 m/s, or 5.29 km/s (polycrystal, ultrasonic).", "Measured: longitudinal speed of sound 5.181 km/s (polycrystal, ultrasonic).", "Measured: transverse speed of sound 2501 m/s (polycrystal, ultrasonic)."], "ground_state": {"method": "r²SCAN", "program": "our DFT code", "energy_above_hull_meV_per_atom": 0, "magnetic_order": "none"}, "notes_on_the_results": {"notes": ["The remaining notes are on the crystal's structure and ground state.", "Only estimates put some other structures of this formula higher, so one may still be lower. They rest partly on a stored DFT result in ABINIT's r²SCAN, shifted by a fit to the scale of our DFT code's r²SCAN, and partly on a structure that a learned potential relaxed, and DFT didn't.", "At its size, the gap in r²SCAN is typically 20 to 40% too narrow, by our tests, and can be under half the real one."]}, "run_times": {"this_property": ["Our DFT code, r²SCAN relaxation in a fixed cell for the elastic constants, 3 runs (40 atoms, 72 k-points): from 47 s (1 step) to 96 s (5 steps) on 16 vCPUs, summing to 3.6 min.", "Our DFT code, r²SCAN relaxation in a fixed cell for the elastic constants, 2 runs (40 atoms, 72 k-points, 4 steps): 2.5 to 3.6 min each on 4 vCPUs (Intel Xeon 6975P-C).", "Our DFT code, r²SCAN single point for the elastic constants (40 atoms, 72 k-points): 55 s on 4 vCPUs (Intel Xeon Platinum 8488C).", "Together these used 87 vCPU-minutes."]}}